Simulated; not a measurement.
{"formula": "Pb2In3SbS8", "space_group": "R3m", "property": "Mössbauer parameters", "of": {"nucleus": "121Sb"}, "method": {"name": "r²SCAN+rVV10", "program": "dft", "known_error": "In our tests its isomer shifts missed 16 measured ones by 0.5 mm/s on average, and its quadrupole couplings missed 83 measured ones of various elements, three of them Sb's, by 10% in the median."}, "notes": ["The parameters are for atoms at rest. Velocities are for the γ ray of 37.13 keV. The coupling is eQVzz, for the ground level's tabulated quadrupole moment Q of −543 mb (Stone, IAEA, INDC(NDS)-0833, 2021).", "The isomer shift is against InSb, from the density at the nucleus by a straight line that is fitted to the measured shifts of 16 sites. In our tests that line put InSb itself at +0.47 mm/s, and not at zero. How well it ranks similar crystals hasn't been tested.", "Spin–orbit coupling is left out, which can move the gradients at and beside Pb, In and Sb. In our tests it moved some heavy elements' by next to nothing, and Bi's in Bi₂Se₃ by over half.", "The remaining notes are on the crystal's structure and ground state.", "Without spin–orbit coupling, a narrow gap in r²SCAN+rVV10 of a compound of Sb, Te, Hg or Tl can be too wide as well as too narrow."], "structure": {"cell": {"a": 7.628, "c": 22.421}, "sites": [["Pb", "3a", 0, 0, 0], ["Pb", "3a", 0, 0, 0.3574], ["In", "9b", 0.1643, 0.8357, 0.2035], ["Sb", "3a", 0, 0, 0.7537], ["S", "3a", 0, 0, 0.1435], ["S", "3a", 0, 0, 0.5908], ["S", "9b", 0.1631, 0.8369, 0.465], ["S", "9b", 0.1752, 0.8248, 0.939]], "relaxed_in": "r²SCAN+rVV10", "starting_structure": "a calculated one from the Alexandria database"}, "values": {"sites": {"Sb": {"isomer_shift_mm_per_s": -4.25, "quadrupole_coupling_mm_per_s": 9.22, "Vzz_1e21_V_per_m2": -21.0, "asymmetry": 0, "Vzz_axis": "along c"}}}, "ground_state": {"method": "r²SCAN+rVV10", "program": "dft", "energy_above_hull_meV_per_atom": 84, "magnetic_order": "none"}, "notes_on_the_results": {"notes": ["By Löwdin's projections, Sb's valence shell holds 1.79 s and 2.46 p electrons, of which the p orbital along the axis of Vzz holds 1.01 electrons, and the two across it 0.72 each on average. These counts move charge from anions to cations, so they compare only between sites with like neighbours, and to about 0.03 electron. In our tests such counts followed large changes of a gradient, but not always those of about 10%. In a few test crystals an s electron was worth about −19 mm/s of shift, and a p electron +1."]}, "run_times": {"this_property": ["r²SCAN+rVV10 single point with electric field gradients (14 atoms, 100 k-points): 22 s on 4 vCPUs (AMD EPYC).", "r²SCAN+rVV10 single point (14 atoms, 100 k-points): 26 s on 4 vCPUs (AMD EPYC).", "Together these used 3.2 vCPU-minutes."]}}